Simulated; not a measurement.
{"material": "CoAl(110) on N-ended TaN(10−12) (tungsten carbide structure)", "family": "metal films on conducting carbides and nitrides", "design": {"metal": "CoAl(110)", "substrate": "theta-TaN(10-12):N"}, "interface": "CoAl(110) on N-ended TaN(10−12) (tungsten carbide structure)", "metal_structure": "caesium chloride", "model": "A clean film on a clean face, at 0 K. It is strained to a common cell with at least six of its atoms to a layer, and never to a smaller one or a multiple of that, even where the two lattices match, so it usually meets the face at many different sites. The work of adhesion is the work to part them, or twice the metal's surface energy if that is less. The contact angle follows from it by the Young–Dupré equation.", "method": "r²SCAN+rVV10 with PAW at 450 eV, in the DFT code. The learned potential PET-MAD searched for the face's reconstruction and the film's placing, and DFT relaxed the lowest that it found, with the ceramic's lower half held and the film's outer layers rigid. There is no dipole correction. Each material's crystal and surface energy, and an insulator's band edges, were calculated once beforehand, and aren't among this design's timed runs.", "check_against_measurements": {"summary": "The work of adhesion was compared with published wetting, mostly read at second hand (Samsonov 1980, Xiao 1996, Nicholas 1998, Frage 2002, and others). Nearly all is of liquid drops, whose works were divided by 0.78, the median ratio of the liquids' measured tensions to the calculated surface energies. Only six pairs on these crystals were scored, too few for a verdict. Changes between Ag, Cu, Co and Ni on TiN were 0.89 J/m² off, against 1.68 for predicting none. The one change of substrate was 2.7 J/m² off, against a single doubtful angle for Co on ZrN, so the least change is supported only for a change of metal. On TiN and TiC, Ag, Cu, Co and Sn came out 0.5 to 1.2 J/m² too high. Pairs that reacted in the laboratory or were disputed were left out, though some are allowed here, such as Co on TiC. The angle was not scored, and the height is unchecked. Those six are all on the rock salt structure. Two that were found later, Cu on Mo₂C and Ag on Ti₂SnC, were missed by 0.1 and 0.2 J/m². The second was calculated to wet fully, so its value is just twice silver's surface energy. The other structures are unchecked, as are films of Sb, Bi and compounds.", "properties": {"work of adhesion": {"bar": "missed, with an error in a change of 1.30 J/m² where at most 0.45 was allowed, on 4 independent changes where 8 were needed", "least_change_taken_as_resolved": "1.5 J/m²"}}}, "warnings": ["This face's ending names its highest atoms, or an ionic crystal's highest cation, which needn't make up its whole outer plane.", "The film is perfectly ordered, and none of its elements is let gather at a face. Its contact angle is only formal."], "caution": "Some of these results are doubtful; see the notes after them.", "work_of_adhesion_J_per_m2": 2.46, "work_to_part_J_per_m2": 2.46, "work_to_part_before_sides_relax_J_per_m2": 4.41, "work_to_part_by_PET_MAD_J_per_m2": 2.18, "given_back_as_sides_relax_J_per_m2": {"film": 0.58, "ceramic": 1.38}, "contact_angle_degrees": 95, "metal_surface_energy_J_per_m2": 2.67, "ceramic_surface_energy_mean_of_both_faces_J_per_m2": 3.75, "first_layer_above_highest_ceramic_atom_angstrom": 1.45, "first_layer_to_nearest_ceramic_atom": {"Al–N": {"least_angstrom": 2.0, "mean_angstrom": 2.25, "film_atoms": 6, "film_atoms_near_the_least": 5, "near_means_within_angstrom": 0.35}, "Al–Ta": {"least_angstrom": 2.6, "mean_angstrom": 2.92, "film_atoms": 6, "film_atoms_near_the_least": 3, "near_means_within_angstrom": 0.35}, "Co–N": {"least_angstrom": 1.81, "mean_angstrom": 2.49, "film_atoms": 6, "film_atoms_near_the_least": 3, "near_means_within_angstrom": 0.35}, "Co–Ta": {"least_angstrom": 2.6, "mean_angstrom": 2.77, "film_atoms": 6, "film_atoms_near_the_least": 6, "near_means_within_angstrom": 0.35}}, "in_the_top_angstrom_of_a_cell_of_the_bare_face": "1 N and 1 Ta", "area_angstrom2": 68.4, "film_principal_strains": [0.0354, -0.0197], "angle_as_laid_between_film_shortest_in_plane_bond_and_face_shortest_repeat_degrees": 36.8, "k_mesh": [4, 2, 1], "crystals": ["TaN is indexed in P-6m2, with a = 2.930 Å, c = 2.880 Å, as DFT relaxed it. It started from the Crystallography Open Database's entry 1538016, which PET-MAD relaxed first.", "CoAl is indexed in Pm-3m, with a = 2.818 Å, as DFT relaxed it. It started from the Materials Project's entry mp-284, which PET-MAD relaxed first."], "structure_relaxed_by_PET_MAD": {"cell_angstrom": [[5.214, 2.618, 0.0], [-5.259, 10.473, 0.0], [0.0, 0.0, 26.716]], "elements": ["N", "N", "N", "N", "Ta", "Ta", "Ta", "Ta", "N", "N", "N", "N", "Ta", "Ta", "Ta", "Ta", "N", "N", "N", "N", "Ta", "Ta", "Ta", "Ta", "N", "N", "N", "N", "Ta", "Ta", "Ta", "Ta", "N", "N", "N", "N", "Ta", "Ta", "Ta", "Ta", "N", "N", "N", "N", "Ta", "Ta", "Ta", "Ta", "N", "N", "N", "N", "Ta", "Ta", "Ta", "Ta", "Al", "Al", "Al", "Al", "Al", "Al", "Co", "Co", "Co", "Co", "Co", "Co", "Al", "Al", "Al", "Al", "Al", "Al", "Co", "Co", "Co", "Co", "Co", "Co", "Al", "Al", "Al", "Al", "Al", "Al", "Co", "Co", "Co", "Co", "Co", "Co", "Al", "Al", "Al", "Al", "Al", "Al", "Co", "Co", "Co", "Co", "Co", "Co"], "positions_angstrom": [[1.852, 9.05, 13.494], [3.098, 6.561, 13.494], [4.437, 3.837, 13.71], [0.466, 11.748, 13.708], [-0.078, 9.731, 12.923], [1.147, 7.137, 12.933], [2.496, 4.605, 12.924], [3.812, 1.918, 12.998], [-0.725, 6.195, 12.372], [0.652, 3.622, 12.325], [1.965, 0.989, 12.367], [-1.965, 8.836, 12.324], [-2.586, 6.929, 11.67], [-1.248, 4.264, 11.672], [0.07, 1.67, 11.756], [-3.88, 9.536, 11.755], [0.619, 8.509, 11.212], [1.935, 5.889, 11.212], [3.275, 3.287, 11.273], [-0.667, 11.138, 11.273], [-1.29, 9.2, 10.377], [0.018, 6.567, 10.386], [1.349, 3.945, 10.378], [2.661, 1.337, 10.408], [-1.93, 5.588, 9.965], [-0.615, 2.958, 9.97], [0.698, 0.351, 9.998], [-3.254, 8.214, 9.969], [1.359, 8.878, 9.161], [2.674, 6.26, 9.161], [3.988, 3.642, 9.161], [0.044, 11.497, 9.161], [-0.582, 7.904, 8.696], [0.733, 5.286, 8.696], [2.048, 2.667, 8.696], [-1.896, 10.522, 8.696], [-2.531, 8.564, 7.897], [-1.216, 5.946, 7.897], [0.098, 3.328, 7.897], [1.413, 0.71, 7.897], [2.054, 7.588, 7.48], [3.369, 4.969, 7.48], [-0.575, 12.824, 7.48], [0.74, 10.206, 7.48], [0.094, 8.243, 6.587], [1.409, 5.625, 6.587], [2.724, 3.007, 6.587], [-1.22, 10.862, 6.587], [-1.874, 7.255, 6.297], [-0.56, 4.637, 6.297], [0.755, 2.019, 6.297], [-3.189, 9.873, 6.297], [-3.837, 7.907, 5.5], [-2.522, 5.289, 5.5], [-1.208, 2.67, 5.5], [-5.152, 10.525, 5.5], [1.041, 7.084, 15.56], [2.908, 3.612, 15.353], [-0.63, 10.657, 15.352], [-1.422, 5.851, 14.266], [0.266, 2.376, 15.021], [-3.2, 9.274, 15.022], [-0.953, 8.285, 15.235], [0.815, 4.768, 15.232], [2.499, 1.26, 15.284], [1.617, 9.43, 15.283], [3.268, 6.144, 15.282], [5.111, 2.572, 15.228], [0.244, 8.889, 17.274], [2.011, 5.37, 17.273], [3.774, 1.902, 17.253], [-2.319, 7.565, 17.178], [-0.582, 4.106, 17.177], [1.162, 0.59, 17.215], [-0.208, 6.459, 17.341], [1.564, 2.974, 17.252], [-1.944, 9.962, 17.252], [2.458, 7.798, 17.309], [4.215, 4.319, 17.225], [0.717, 11.285, 17.225], [1.134, 7.132, 19.223], [2.887, 3.641, 19.223], [-0.619, 10.623, 19.223], [-1.473, 5.823, 19.223], [0.28, 2.332, 19.223], [-3.226, 9.314, 19.223], [-1.046, 8.223, 19.223], [0.707, 4.732, 19.223], [2.46, 1.241, 19.223], [1.561, 9.532, 19.223], [3.314, 6.041, 19.223], [5.067, 2.55, 19.223], [0.258, 8.878, 21.216], [2.01, 5.387, 21.216], [3.763, 1.896, 21.216], [-2.35, 7.569, 21.216], [-0.597, 4.078, 21.216], [1.156, 0.587, 21.216], [-0.17, 6.478, 21.216], [1.583, 2.987, 21.216], [-1.922, 9.969, 21.216], [2.438, 7.787, 21.216], [4.191, 4.296, 21.216], [0.685, 11.278, 21.216]]}, "structure_relaxed_by_DFT": {"cell_angstrom": [[5.214, 2.618, 0.0], [-5.259, 10.473, 0.0], [0.0, 0.0, 26.716]], "elements": ["N", "N", "N", "N", "Ta", "Ta", "Ta", "Ta", "N", "N", "N", "N", "Ta", "Ta", "Ta", "Ta", "N", "N", "N", "N", "Ta", "Ta", "Ta", "Ta", "N", "N", "N", "N", "Ta", "Ta", "Ta", "Ta", "N", "N", "N", "N", "Ta", "Ta", "Ta", "Ta", "N", "N", "N", "N", "Ta", "Ta", "Ta", "Ta", "N", "N", "N", "N", "Ta", "Ta", "Ta", "Ta", "Al", "Al", "Al", "Al", "Al", "Al", "Co", "Co", "Co", "Co", "Co", "Co", "Al", "Al", "Al", "Al", "Al", "Al", "Co", "Co", "Co", "Co", "Co", "Co", "Al", "Al", "Al", "Al", "Al", "Al", "Co", "Co", "Co", "Co", "Co", "Co", "Al", "Al", "Al", "Al", "Al", "Al", "Co", "Co", "Co", "Co", "Co", "Co"], "positions_angstrom": [[1.867, 9.096, 13.459], [3.151, 6.537, 13.459], [4.483, 3.835, 13.684], [0.495, 11.779, 13.685], [-0.117, 9.712, 12.935], [1.206, 7.162, 12.958], [2.46, 4.578, 12.935], [3.812, 1.914, 13.008], [-0.707, 6.202, 12.38], [0.644, 3.609, 12.321], [1.967, 0.988, 12.348], [-1.98, 8.834, 12.321], [-2.573, 6.921, 11.644], [-1.245, 4.275, 11.644], [0.07, 1.677, 11.726], [-3.872, 9.528, 11.726], [0.64, 8.522, 11.222], [1.958, 5.896, 11.222], [3.281, 3.291, 11.265], [-0.66, 11.14, 11.265], [-1.277, 9.204, 10.377], [0.04, 6.577, 10.391], [1.36, 3.951, 10.377], [2.663, 1.337, 10.404], [-1.913, 5.596, 9.976], [-0.596, 2.963, 9.985], [0.711, 0.357, 10.01], [-3.238, 8.226, 9.985], [1.359, 8.878, 9.161], [2.674, 6.26, 9.161], [3.988, 3.642, 9.161], [0.044, 11.497, 9.161], [-0.582, 7.904, 8.696], [0.733, 5.286, 8.696], [2.048, 2.667, 8.696], [-1.896, 10.522, 8.696], [-2.531, 8.564, 7.897], [-1.216, 5.946, 7.897], [0.098, 3.328, 7.897], [1.413, 0.71, 7.897], [2.054, 7.588, 7.48], [3.369, 4.969, 7.48], [-0.575, 12.824, 7.48], [0.74, 10.206, 7.48], [0.094, 8.243, 6.587], [1.409, 5.625, 6.587], [2.724, 3.007, 6.587], [-1.22, 10.862, 6.587], [-1.874, 7.255, 6.297], [-0.56, 4.637, 6.297], [0.755, 2.019, 6.297], [-3.189, 9.873, 6.297], [-3.837, 7.907, 5.5], [-2.522, 5.289, 5.5], [-1.208, 2.67, 5.5], [-5.152, 10.525, 5.5], [1.123, 7.122, 15.561], [3.03, 3.655, 15.342], [-0.518, 10.722, 15.342], [-1.213, 5.949, 14.296], [0.372, 2.439, 14.926], [-3.082, 9.317, 14.927], [-0.82, 8.35, 15.184], [0.948, 4.831, 15.184], [2.612, 1.313, 15.231], [1.69, 9.453, 15.226], [3.331, 6.185, 15.226], [5.215, 2.62, 15.202], [0.343, 8.933, 17.243], [2.11, 5.415, 17.243], [3.869, 1.944, 17.218], [-2.225, 7.61, 17.113], [-0.486, 4.146, 17.112], [1.268, 0.638, 17.17], [-0.126, 6.495, 17.313], [1.656, 3.023, 17.203], [-1.847, 9.998, 17.203], [2.566, 7.847, 17.26], [4.326, 4.366, 17.183], [0.825, 11.337, 17.183], [1.228, 7.175, 19.183], [2.981, 3.684, 19.183], [-0.525, 10.666, 19.183], [-1.379, 5.866, 19.183], [0.374, 2.375, 19.183], [-3.132, 9.357, 19.183], [-0.952, 8.266, 19.183], [0.801, 4.775, 19.183], [2.554, 1.284, 19.183], [1.655, 9.575, 19.183], [3.408, 6.084, 19.183], [5.161, 2.593, 19.183], [0.351, 8.921, 21.175], [2.104, 5.43, 21.175], [3.857, 1.938, 21.175], [-2.256, 7.612, 21.175], [-0.503, 4.12, 21.175], [1.25, 0.629, 21.175], [-0.076, 6.52, 21.175], [1.677, 3.029, 21.175], [-1.829, 10.012, 21.175], [2.532, 7.83, 21.175], [4.284, 4.339, 21.175], [0.778, 11.321, 21.175]]}, "notes_on_the_results": {"warnings": ["The first layer has been pulled out of shape. For 1 of its 6 Al, the nearest atom of the film's other layers is 3.25 Å away, against 2.47 Å as it was laid. Parting the film just behind that layer wasn't calculated."]}, "run_times": ["search of a film's placings with PET-MAD (104 atoms): 66 s on 16 vCPUs (AMD EPYC).", "r²SCAN+rVV10 relaxation of a slab, 5 runs (48 to 104 atoms): 55 to 410 s each on 16 vCPUs (AMD EPYC, Intel Xeon)."]}